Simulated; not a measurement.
{"formula": "Ba2ZnSe2F2", "space_group": "P-4m2", "property": "lattice thermal conductivity", "of": {"temperature_K": 600}, "method": {"name": "the phonons' Boltzmann equation with three-phonon, four-phonon and isotope scattering, and wave-like tunnelling between branches, on forces from r²SCAN", "program": "The DFT code, phono3py 4.13 and FourPhonon 1.3, with our own scripts for the force constants", "known_error": "In our tests near 300 K, some in PBEsol, crystals that were too anharmonic for this method or had imaginary modes came out at 0.3 to 4 times the measured value."}, "notes": ["The crystal is taken as perfectly ordered, and any mixing of its elements on one kind of site, as in a solid solution, would usually lower the conductivity, and greatly if their masses differ widely.", "Wavevectors q are in the reciprocal axes of the conventional cell.", "The remaining notes are on the crystal's structure and ground state.", "The gap in r²SCAN is typically 20 to 30% too narrow, by our tests."], "caution": "Some of these results are doubtful; see the notes after them.", "values": {"conductivity_W_per_m_K": null}, "structure": {"cell": {"a": 4.223, "c": 9.198}, "sites": [["Ba", "2g", 0, 0.5, 0.3296], ["Zn", "1a", 0, 0, 0], ["Se", "2g", 0, 0.5, 0.8485], ["F", "1c", 0.5, 0.5, 0.5], ["F", "1d", 0, 0, 0.5]], "relaxed_in": "r²SCAN", "starting_structure": "a calculated one from the Open Quantum Materials Database"}, "ground_state": {"method": "r²SCAN", "program": "dft", "energy_above_hull_meV_per_atom": 20, "magnetic_order": "none"}, "notes_on_the_results": {"notes": ["The conductivity isn't settled, since in displacements as large as thermal motion's at 600 K the cubic forces are 31.8% of the harmonic ones, and we trust force constants of the lattice at rest only up to 30%. Its phonons' widths are on average 4.5% of their frequencies. The fitted force constants give no imaginary phonon.", "The solution itself came to 1.77 W/(m K), as a mean over directions. That and the figures below may be far off, and count as no values. In our tests, crystals that were too anharmonic mostly came out at 0.4 to 0.9 times their measured conductivities, but CuI at 4 times. The force constants were fitted to the forces in 148 randomly displaced supercells, with Born charges found by perturbation theory with r²SCAN.", "By direction, the solution came to 2.04 W/(m K) in the plane of a and b, and 1.25 along c.", "The heat capacity is 1.74 MJ/(m³ K). In displacements as large as classical thermal motion's, the cubic forces are 32% of the harmonic ones. The strongest bonds set that figure, which says little of a loosely held atom. Over all the modes, most of which carry little heat, the phonons' widths are on average 4.5% of their frequencies. Four-phonon collisions make 13% of the scattering of those that carry the heat.", "Half of the heat is carried by phonons below 55 cm⁻¹, and nine tenths below 132, in a spectrum that reaches 355. Half is carried by free paths of over 7.2 nm, in modes that hold 3.1% of the heat capacity. Half is carried by phonons that are faster than 1.9 km/s, and half by those that live longer than 4.3 ps. These medians follow whichever modes still carry the heat, so more scattering can raise them.", "By frequency, in steps of 25 cm⁻¹ from zero, the shares of the heat are 19, 27, 24, 14, 7, 2, 1, 1, 2 and 3%, with 3% above 250. By branch, counted from the lowest at each wavevector, the first 6 carry 22, 19, 24, 5, 6 and 4%, and the other 15 together 19%.", "These are the 8 modes with the largest shares of the heat on this mesh of 1,575 wavevectors, each with its number of equivalent wavevectors, its frequency, speed and lifetime, and their joint share: branch 3 at q = (1/15, 0, 0), ×4, 22 cm⁻¹, 4.2 km/s, 26 ps, 3.4%; branch 3 at q = (0, 0, 1/7), ×2, 18 cm⁻¹, 3.4 km/s, 65 ps, 2.8%; branch 1 at q = (1/15, 0, 1/7), ×8, 14 cm⁻¹, 1.9 km/s, 55 ps, 2.4%; branch 3 at q = (1/15, 0, 1/7), ×8, 31 cm⁻¹, 4.1 km/s, 8.9 ps, 1.9%; branch 1 at q = (1/15, 0, 0), ×4, 11 cm⁻¹, 2.1 km/s, 47 ps, 1.6%; branch 1 at q = (1/15, 1/15, 1/7), ×8, 16 cm⁻¹, 2.1 km/s, 27 ps, 1.3%; branch 2 at q = (1/15, 1/15, 0), ×4, 20 cm⁻¹, 2.5 km/s, 31 ps, 1.2%; branch 3 at q = (1/15, 1/15, 0), ×4, 29 cm⁻¹, 3.9 km/s, 13 ps, 1.2%. The modes nearest Γ also stand for the longer waves that the mesh misses, so their shares, and those of the lowest frequencies, depend on the mesh.", "It would be 16% higher without four-phonon scattering, 1% higher with one isotope of each element, and 2% lower by relaxation times, which treat every collision as resisting the flow. Tunnelling between modes gives 10% of it, or 0.17 W/(m K), which is left out of the shares of the heat above. Our own correction for the longest sound waves, which phono3py's mesh samples poorly, gives 7% of the conductivity. In grains of 100 nm, whose walls scatter every phonon, it is 1.51 W/(m K), or 85% as much. That includes 0.17 W/(m K) of tunnelling, which was calculated again with the walls' scattering added to the modes' widths. Of the heat in those grains, tunnelling aside, half is carried below 62 cm⁻¹ and nine tenths below 158, and the lowest three branches carry 59%. With tunnelling, the conductivity within such a grain is 1.77 W/(m K) along a, 1.77 along b and 0.99 along c. Tunnelling isn't calculated again for the mean values without four-phonon scattering and with one isotope of each element, but is held at 0.17 W/(m K).", "By the fitted force constants, the lowest optical mode at Γ is 77 cm⁻¹, moving the atoms mostly perpendicular to c, with 38% of its kinetic energy on Ba, 36% on Zn and 21% on Se; and the lowest mode of the waves that double the cell, at Z, is 42 cm⁻¹, moving the atoms mostly perpendicular to c, with 73% of its kinetic energy on Ba and 15% on Se. A mode can be low because its atoms are heavy, so these shares needn't show which atom is held most loosely.", "At 600 K its phonons are strongly damped. Heat then also shifts their frequencies, which is left out, and can change the value by a third or more.", "A separate calculation of its harmonic spectrum, by frozen waves, found no imaginary mode at its own wavevectors."]}, "run_times": {"this_property": ["Drawing of randomly displaced supercells: 1 s on 4 vCPUs (Intel Xeon).", "r²SCAN single point, 152 runs: from 9 s (21 atoms, 6 k-points) to 28 s (35 atoms, 2×2×2 k-mesh) on 4 vCPUs (AMD EPYC), summing to 43 min.", "r²SCAN DFPT permittivity and Born charges with their ground state (7 atoms, 100 k-points, further k-points of its own for the field's response): 59 s on 4 vCPUs (AMD EPYC).", "phono3py and FourPhonon, phonon Boltzmann transport with three-phonon scattering and randomly sampled four-phonon processes, after a fit of force constants to given forces (7 atoms, 1,575 three-phonon q-points): 2.6 min on 16 vCPUs (AMD EPYC).", "Together these used 3.6 vCPU-hours."]}}